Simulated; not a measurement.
{"formula": "Pd4Sb", "space_group": "I4/m", "property": "electric field gradients and quadrupole couplings", "method": {"name": "r²SCAN", "program": "our DFT code", "known_error": "In our tests on 74 crystals, 83 quadrupole couplings of various elements lay typically 10% from the measured ones, and within 25% four times in five, though small ones can be far off."}, "notes": ["The gradients are for atoms at rest. Vzz is the tensor's principal value of largest size. A coupling is the size of eQVzz/h, for the isotope's tabulated quadrupole moment Q (Stone, IAEA, INDC(NDS)-0833, 2021).", "Spin–orbit coupling is left out, which can move the gradients at and beside Sb. In our tests it moved some heavy elements' by next to nothing, and Bi's in Bi₂Se₃ by over half.", "The gradient at Pd is what is left of large parts that cancel. In our repeats of gradients over 0.3 × 10²¹ V/m² that passed our other checks, our DFT code's and VASP's sizes differed by over a quarter at 3 of 36 sites of Pd and 12 of 55 of Pt."], "caution": "Some of these results are doubtful; see the notes after them.", "structure": {"cell": {"a": 6.165, "c": 4.192}, "sites": [["Pd", "8h", 0.1972, 0.394, 0], ["Sb", "2a", 0, 0, 0]], "relaxed_in": "r²SCAN", "starting_structure": "a calculated one, made by putting other elements into a structure from the Materials Project or the Crystallography Open Database and relaxing it with the learned potential PET-OMat"}, "values": {"sites": {"Pd": {"Vzz_1e21_V_per_m2": 4.47, "asymmetry": 0.61, "isotope": "105Pd", "quadrupole_coupling_size_MHz": 71.3, "highest_NQR_line_MHz": 20.1}, "Sb": {"Vzz_1e21_V_per_m2": 6.25, "asymmetry": 0.0, "Vzz_axis": "along c", "isotope": "121Sb", "quadrupole_coupling_size_MHz": 82.1, "highest_NQR_line_MHz": 24.6}}}, "ground_state": {"method": "r²SCAN", "program": "our DFT code", "energy_above_hull_meV_per_atom": 15, "magnetic_order": "none"}, "notes_on_the_results": {"notes": ["By Löwdin's projections, Sb's p orbital along the axis of Vzz holds 1.06 electrons, and the two across it 1.09 each on average. These counts move charge from anions to cations, so they compare only between sites with like neighbours, and to about 0.03 electron. In our tests an imbalance of under 0.2 electron followed the gradient poorly.", "At Pd, a coarser mesh of k-points may change the gradient by up to a quarter, or by 0.04 × 10²¹ V/m² where it is small.", "The remaining notes are on the crystal's structure and ground state.", "Another structure of this formula, one built by analogy with a form of LiPd₃Sb, in space group P-1, lies 8 meV per atom below the crystal."]}, "run_times": {"this_property": ["Our DFT code, r²SCAN single point with electric field gradients (5 atoms, 5,324 k-points): 12 s on 16 vCPUs (AMD EPYC).", "Our DFT code, r²SCAN single point with electric field gradients (5 atoms, 2,592 k-points): 28 s on 4 vCPUs (AMD EPYC).", "Our DFT code, r²SCAN single point (5 atoms, 1,215 k-points): 20 s on 4 vCPUs (AMD EPYC).", "Together these used 6.4 vCPU-minutes."]}}